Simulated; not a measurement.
{"material": "P6₃/mmc Ru(0001) on Pm-3m HoTl(111)", "family": "joints between two conductors", "design": {"substrate": "HoTl", "film": "Ru", "fit": 1}, "method": "One abrupt interface between two stoichiometric slabs in vacuum, at 0 K, with the film strained to the substrate. Indices are on the axes of each space group's standard setting. Each crystal was relaxed beforehand in r²SCAN+rVV10 in VASP. The learned potential PET-MAD ranked its faces and endings, and with D3 chose the arrangement, and but for magnetic metals and some other magnets set the film's thinning and inner displacements and each slab's far face, which DFT holds as they are. r²SCAN+rVV10 in our DFT code (PAW, 480 eV, dipole correction) relaxed up to 6 Å on each side of the interface, and the same atoms of each slab alone, for up to three pairs of endings. The values are those of the pair with the highest work of separation less the cost of its two cuts, which is the potential's less what the bare slabs gain in DFT.", "check_against_measurements": {"summary": "The works were compared with published values for 30 pairs. The 6 pairs of solid elements, whose values rest on estimated surface energies, were 0.27 J/m² off (root mean square), but the 24 of a metal on a carbide, nitride or boride, mostly measured as liquid drops and then raised by 28% (the median by which the solid metals' calculated surface energies exceed their liquids' measured surface tensions), were 1.3 J/m² too high on average, and their differences hardly beat predicting none (1.15 against 1.26 J/m²). The work functions of 41 faces, nearly all of elements, were 0.31 eV off, and 0.11 eV too low on average. Works between other compounds, and the distance, are unchecked. About a fifth of the library was added after this comparison: most of its magnets, ordered alloys and semimetals, every crystal of over 24 atoms, and those with Pr, Nd or a noble gas.", "properties": {"work of separation": {"bar": "missed, with an error in a change of 1.18 J/m², against a bar of 0.45 and 1.44 for predicting no change", "least_change_taken_as_resolved": "1.45 J/m²"}, "contact potential": {"bar": "missed, with an error in a change of 0.41 eV, against a bar of 0.30 and 0.82 for predicting no change", "least_change_taken_as_resolved": "0.45 eV"}}}, "known_limit": "Where our DFT code holds a lanthanide's 4f shell in the core, it uses pslibrary's PAW files with an added f projector. That projector was set by agreement with VASP, so a repeat in VASP isn't wholly independent.", "warnings": ["The 4f electrons of Ho are held in the core, as for a trivalent atom, by pslibrary's PAW files with an added f projector that was set by agreement with VASP.", "Nothing tests how far the two crystals would react in time, or whether this interface could be grown. Other faces, endings or oxygen contents can give very different values."], "substrate": {"formula": "HoTl", "space_group": "Pm-3m", "lattice_lengths_A": [3.731, 3.731, 3.731], "face": "(111)", "cells_in_the_ending": 1, "outer_planes_before_relaxing": "Ho, Tl at 1.1 Å, Ho at 2.2 Å", "on_the_relaxed_bare_face": "each element's outermost atom lies at a depth of 0.0 Å for Ho and 0.5 Å for Tl", "bare_work_function_eV": 2.97}, "film": {"formula": "Ru", "space_group": "P6_3/mmc", "lattice_lengths_A": [2.699, 2.699, 4.267], "face": "(0001)", "cells_in_the_ending": 1, "outer_planes_before_relaxing": "Ru, Ru at 2.1 Å", "note": "The lattice lengths are the unstrained crystal's, and the bare levels the strained film's.", "bare_work_function_eV": 5.21}, "fit": "4 cells of Ru(0001) on 1 of HoTl(111), with [1-210] along [10-1], in 24.1 Å² and 36 atoms; the film is strained by −2.3% and −2.3% in the plane and +1.2% along its normal", "values": {"work_of_separation_J_per_m2": 3.1, "shortest_distance_across_A": 2.44, "contact_potential_eV": 2.24}, "standard_errors": {"work_of_separation_J_per_m2": 0.01, "contact_potential_eV": 0.61, "shortest_distance_across_A": 0.18}, "definitions": {"work_of_separation_J_per_m2": "The energy to part the interface into two relaxed slabs, with the film still strained.", "shortest_distance_across_A": "The shortest distance between an atom of the substrate and one of the film.", "contact_potential_eV": "The film's work function less the substrate's, on the bare faces that join.", "standard_errors": "Rough allowances for tied endings, a field in a slab, charge in r²SCAN's bands or a semimetal's gap on the k-mesh. They aren't statistical, and leave out the method's own error."}, "search": ["the learned potential PET-MAD, with D3's dispersion, relaxed 32 placings of 2 pairs of endings, and has a work of separation of 2.76 J/m² for this one", "HoTl ends, before relaxing and in one cell of its face, in Ho, Tl at 1.1 Å, Ho at 2.2 Å", "Ru ends, before relaxing and in one cell of its face, in Ru, Ru at 2.1 Å", "the potential has no spin, and was given Y in place of Ho"], "other_endings": ["in the same DFT with HoTl ending in Tl, Ho at 1.1 Å, Tl at 2.2 Å, which ranks 0.01 J/m² behind: contact potential +1.02 eV and work of separation 3.08 J/m², with a bare work function of 4.19 eV for HoTl and Ru–Tl nearest across (its joined cell's furthest atom, of Ho, moved 0.55 Å)", "another pair of endings ties with the first, in this ranking or in the potential's alone, so its values could have come first"], "bonding": "shortest distance across 2.44 Å (Ru–Ho, the film's atom first); contacts within 1.17 times their covalent radii and 0.7 Å of both atoms' shortest: Ru–Ho 4.1 per nm² at 2.44 Å, Ru–Tl 12.4 per nm² at 2.90–2.91 Å", "structure": {"cell_A": [[5.276, 0.0, 0.0], [-2.638, 4.57, 0.0], [0.0, 0.0, 38.4]], "symbols": "Tl Ho Tl Ho Tl Ho Tl Ho Tl Ho Tl Ho Ru Ru Ru Ru Ru Ru Ru Ru Ru Ru Ru Ru Ru Ru Ru Ru Ru Ru Ru Ru Ru Ru Ru Ru", "substrate_atoms": 12, "positions_from_the_learned_potential_A": [[0.0, 3.05, 7.01], [2.64, 1.52, 7.97], [5.27, 0.0, 8.85], [-0.0, 3.04, 10.21], [2.64, 1.53, 11.27], [-2.64, 4.57, 12.39], [0.0, 3.05, 13.47], [2.63, 1.52, 14.79], [5.27, 0.0, 15.48], [-0.01, 3.05, 16.94], [2.64, 1.54, 18.11], [0.0, 0.01, 18.5], [-1.33, 3.82, 31.39], [3.95, 2.29, 29.31], [-1.33, 3.81, 27.14], [3.94, 2.28, 25.0], [-1.29, 3.79, 22.88], [-1.3, 2.31, 20.6], [2.63, 1.53, 31.39], [2.63, 0.01, 29.31], [2.63, 1.53, 27.14], [2.63, 0.02, 25.0], [2.63, 1.53, 22.73], [-0.01, 4.54, 20.59], [1.31, 3.82, 31.39], [1.31, 2.29, 29.31], [1.31, 3.81, 27.14], [1.32, 2.28, 25.0], [1.27, 3.79, 22.88], [1.28, 2.31, 20.6], [-0.01, 1.53, 31.39], [5.27, 0.01, 29.31], [-0.01, 1.53, 27.14], [5.27, 0.01, 25.0], [-0.01, 1.58, 22.88], [5.27, 0.0, 20.97]], "relaxed_positions_A": [[0.0, 3.05, 7.01], [2.64, 1.52, 7.97], [5.27, 0.0, 8.85], [-0.0, 3.04, 10.21], [2.64, 1.53, 11.27], [-2.64, 4.57, 12.39], [0.0, 3.05, 13.47], [2.63, 1.53, 14.81], [5.27, 0.0, 15.47], [-0.01, 3.05, 17.08], [2.64, 1.53, 18.05], [0.0, 0.0, 18.44], [-1.33, 3.82, 31.31], [3.94, 2.3, 29.23], [-1.33, 3.82, 27.06], [3.94, 2.29, 24.91], [-1.29, 3.79, 22.78], [-1.3, 2.31, 20.51], [2.63, 1.54, 31.31], [2.62, 0.01, 29.23], [2.62, 1.53, 27.06], [2.63, 0.02, 24.91], [2.63, 1.53, 22.65], [-0.01, 4.55, 20.5], [1.31, 3.82, 31.31], [1.3, 2.3, 29.23], [1.3, 3.82, 27.06], [1.32, 2.28, 24.9], [1.27, 3.8, 22.79], [1.29, 2.31, 20.51], [-0.01, 1.54, 31.31], [5.26, 0.01, 29.23], [-0.01, 1.53, 27.06], [5.27, 0.01, 24.88], [-0.01, 1.58, 22.79], [5.26, 0.01, 20.88]], "largest_force_eV_per_A": 0.061}, "run_times": ["structure search with the learned potential PET-MAD and D3 (36 atoms): 105 s on 16 vCPUs (AMD EPYC).", "r²SCAN+rVV10 relaxation of a slab in our DFT code, 5 runs (12 to 36 atoms): 36 to 103 s each on 16 vCPUs (Intel Xeon).", "r²SCAN+rVV10 single point of a slab in our DFT code, 5 runs (12 to 36 atoms): 24 to 186 s each on 16 vCPUs (Intel Xeon)."]}